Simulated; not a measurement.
{"material": "amorphous SiO₂/largely crystalline HfO₂ with an oxide layer of Ag", "family": "dipole layers between amorphous silica and largely crystalline hafnia", "design": {"dopant": "Ag", "codopant": null, "share": 50}, "added_cations_1e14_per_cm2": {"Ag": 7.26}, "method": "Learned potentials made this structure. NEP89 quenched the two films, and PET-MAD relaxed them, and then, with every mass set to 25 u, melted the middle of the stack at 5000 K, held it at 3200 K for 4.5 ps, cooled it to 1400 K in 9 ps and then to 100 K, and relaxed it. r²SCAN at 500 eV (PAW, Γ point, dipole correction) then relaxed it for up to 12 steps, towards 0.12 eV/Å. Atoms tagged 0 stayed where the potentials put them, and those tagged 2 moved as one body. The undoped stacks' and crystalline oxides' values were calculated beforehand in the DFT code, with the same PAW files. A threshold shift is the vacuum step of a blank, which is the same stack with a layer of HfO₂, less this stack's.", "check_against_measurements": "This method missed its check: for six elements, differences between mean shifts were 0.32 V off, where 0.25 was allowed and predicting no change gives 0.44. That supports a large change's direction, and not its size. The other quantities are unchecked. No measured shift was compared for Ag.", "limits": "There is no silicon channel, gate metal or fixed charge, and the layer was put at the interface by hand. The potentials have no explicit long-range electrostatics. PET-MAD's energies favour large dipoles more than r²SCAN's do, so it probably exaggerates differences between layers. The slab's free faces can set its gap. The melt's height is fixed by an assumed volume for each oxide, which the added thickness mostly repeats.", "note": "This is one small glass. Its step scatters from glass to glass by 0.6 to 1.2 V, depending on the layer, so only the mean of many is a prediction. A state's shares are as the DFT code divides it among the atoms, and another division would give other shares.", "zero_of_the_shifts": "The blank only adds HfO₂ to HfO₂, which should shift nothing, yet its vacuum step lies 0.26 ± 0.05 V from that of the stack with no layer, for an unknown cause. So the zero of these shifts is unsure by about that much, and those from the blank were mostly more negative than the measured ones.", "threshold_shift_of_all_cells_V": {"mean": -0.943, "standard_error": 0.082, "cells": 121, "mean_from_the_stack_with_no_layer": -0.669}, "r2SCAN": {"vacuum_step_hafnia_less_silica_eV": -1.208, "slab_gap_eV": 1.613, "highest_filled_state_shares": {"Si": 0.02, "O": 0.38, "Hf": 0.01, "Ag": 0.59}, "lowest_empty_state_shares": {"Si": 0.01, "O": 0.33, "Hf": 0.04, "Ag": 0.62}, "threshold_shift_V": -1.194, "largest_force_left_eV_per_angstrom": 0.083, "dopants": {"Ag": {"effective_coordination_number": 2.71, "oxygen_bond_angstrom": 2.247, "share_of_its_oxygens_on_Si": 0.5, "share_of_its_oxygens_on_Hf": 0.8}}, "Si_O_Si_bridges": 41, "oxygens_on_one_Si": 14, "O_O_bonds": 0}, "structure_from_the_learned_potentials": {"cell_angstrom": [10.5, 10.5, 28.0], "elements": "Si O O O O O Si Si Si O O Si O O O O Si O Si O O Si Si O O O Si O O Si O O Si Si O Si O Si O O Si Si Si O O O O O Si O O O O O O O O O Si O O O Si O Si O Si O O O Si O Hf Hf Hf O O O O O O O O O O O O Hf Hf Hf O O Hf Hf Hf O Hf Hf O Hf Hf O O O O O Hf O O O Hf Hf O Hf O O O Hf O Hf O O O O O O O O Hf O O O O O O Hf Hf Hf O Hf O O O O O Ag Ag O O Ag O Ag Ag Ag Ag Ag", "tags": "111000101110100101011000000101000111100011001001010100101011011010010101222211222112211111121122212121211122111121112212211112222212212122211122111111111111", "positions_angstrom": [[9.584, 5.22, 11.182], [9.0, 5.225, 9.674], [5.465, 9.384, 10.148], [1.648, 9.165, 5.42], [3.771, 7.743, 5.042], [7.476, 1.032, 5.683], [7.11, 0.644, 16.177], [8.667, 5.42, 8.096], [5.284, 5.409, 14.821], [7.751, 1.684, 17.219], [5.687, 4.046, 10.8], [5.131, 8.196, 5.829], [2.723, 8.751, 14.466], [7.151, 5.95, 7.976], [3.136, 3.356, 6.985], [3.799, 5.902, 15.39], [9.757, 3.975, 6.074], [9.231, 6.537, 12.057], [4.71, 3.02, 6.957], [4.151, 1.941, 10.995], [2.044, 4.194, 9.223], [0.182, 9.459, 6.036], [2.316, 7.725, 5.738], [6.136, 0.165, 7.705], [9.752, 8.157, 5.699], [8.655, 4.036, 7.262], [6.038, 0.501, 6.146], [3.649, 8.613, 12.046], [9.465, 2.635, 5.268], [1.975, 4.313, 10.839], [4.958, 1.707, 6.019], [1.26, 6.576, 5.319], [10.224, 6.617, 5.884], [4.554, 8.173, 10.774], [7.93, 9.756, 16.212], [5.33, 2.581, 10.095], [6.475, 6.35, 15.363], [5.891, 5.716, 6.987], [1.317, 1.88, 8.287], [0.708, 3.971, 6.791], [6.444, 10.444, 9.304], [4.934, 5.286, 11.592], [0.189, 0.71, 8.446], [9.818, 6.382, 7.455], [9.655, 8.86, 11.193], [0.458, 9.828, 7.612], [9.933, 0.17, 5.32], [6.434, 1.386, 10.077], [9.016, 1.282, 6.036], [0.715, 5.265, 11.149], [6.062, 6.858, 5.813], [10.354, 0.486, 9.981], [9.345, 1.273, 7.657], [4.539, 5.926, 7.879], [3.473, 7.718, 9.659], [2.402, 7.455, 7.348], [1.031, 7.888, 12.688], [9.585, 5.311, 5.146], [2.274, 8.924, 12.907], [3.32, 5.066, 11.386], [4.741, 8.423, 7.4], [5.374, 6.784, 11.079], [9.055, 10.248, 10.672], [5.104, 2.772, 8.502], [9.894, 7.956, 12.492], [5.697, 9.625, 5.323], [1.774, 3.389, 7.856], [9.077, 3.972, 12.073], [5.662, 4.224, 6.388], [5.232, 5.302, 13.176], [3.788, 7.325, 8.155], [7.951, 9.897, 9.523], [4.429, 4.556, 22.518], [7.929, 9.809, 22.536], [6.179, 1.892, 21.421], [7.929, 0.777, 21.144], [2.259, 10.033, 18.709], [5.464, 0.298, 16.362], [6.181, 8.514, 22.905], [4.43, 3.303, 20.933], [7.933, 8.558, 20.951], [6.078, 7.34, 19.289], [3.253, 2.884, 14.064], [6.177, 5.704, 22.951], [6.176, 0.458, 22.957], [4.066, 5.03, 18.166], [8.609, 4.631, 17.982], [4.767, 8.737, 18.873], [4.547, 9.335, 15.226], [2.882, 6.35, 17.226], [6.094, 2.496, 19.231], [4.429, 0.776, 21.136], [1.035, 8.497, 18.865], [9.883, 6.101, 17.385], [4.429, 9.81, 22.533], [0.929, 0.777, 21.137], [0.929, 4.558, 22.524], [4.228, 3.148, 18.735], [4.432, 8.556, 20.95], [8.036, 2.906, 18.723], [7.928, 4.556, 22.522], [8.546, 0.678, 11.86], [2.679, 0.46, 22.954], [9.351, 6.287, 15.506], [6.394, 9.848, 18.791], [2.793, 7.342, 19.183], [2.681, 7.146, 21.43], [9.676, 3.264, 22.897], [1.234, 5.142, 17.161], [4.232, 0.524, 13.993], [4.786, 2.144, 15.254], [0.93, 1.082, 18.584], [9.682, 8.517, 22.907], [8.154, 8.889, 18.779], [9.964, 9.884, 18.704], [1.759, 2.942, 11.678], [7.93, 6.032, 21.138], [9.678, 1.895, 21.425], [6.138, 8.689, 14.368], [9.681, 7.147, 21.432], [2.681, 5.705, 22.951], [3.888, 2.395, 16.952], [9.72, 2.028, 19.308], [9.776, 7.267, 19.261], [0.812, 1.242, 16.69], [2.68, 3.265, 22.889], [0.925, 3.304, 20.939], [9.68, 0.46, 22.958], [2.679, 1.893, 21.42], [7.929, 3.304, 20.936], [1.05, 7.594, 17.096], [9.679, 5.705, 22.951], [0.931, 6.029, 21.137], [4.186, 8.218, 16.981], [0.93, 8.555, 20.95], [7.866, 7.853, 15.301], [0.929, 9.811, 22.532], [6.18, 7.147, 21.43], [6.178, 3.262, 22.89], [3.05, 1.568, 12.578], [2.572, 2.151, 19.306], [8.208, 7.535, 17.325], [4.431, 6.029, 21.133], [2.679, 8.517, 22.904], [6.846, 1.502, 14.795], [1.482, 3.226, 16.219], [6.397, 5.597, 17.769], [1.843, 10.458, 12.584], [5.655, 3.927, 15.326], [7.023, 10.166, 12.997], [9.115, 8.441, 13.81], [10.344, 1.929, 12.237], [2.133, 4.934, 13.977], [1.258, 9.859, 15.782], [9.515, 4.788, 14.082], [7.75, 2.755, 13.31]]}, "structure_after_r2SCAN": {"cell_angstrom": [10.5, 10.5, 28.0], "elements": "Si O O O O O Si Si Si O O Si O O O O Si O Si O O Si Si O O O Si O O Si O O Si Si O Si O Si O O Si Si Si O O O O O Si O O O O O O O O O Si O O O Si O Si O Si O O O Si O Hf Hf Hf O O O O O O O O O O O O Hf Hf Hf O O Hf Hf Hf O Hf Hf O Hf Hf O O O O O Hf O O O Hf Hf O Hf O O O Hf O Hf O O O O O O O O Hf O O O O O O Hf Hf Hf O Hf O O O O O Ag Ag O O Ag O Ag Ag Ag Ag Ag", "tags": "111000101110100101011000000101000111100011001001010100101011011010010101222211222112211111121122212121211122111121112212211112222212212122211122111111111111", "positions_angstrom": [[9.645, 5.204, 11.168], [9.03, 5.236, 9.669], [5.53, 9.382, 10.112], [1.648, 9.165, 5.42], [3.771, 7.743, 5.042], [7.476, 1.032, 5.683], [7.238, 0.664, 16.012], [8.667, 5.42, 8.096], [5.495, 5.426, 14.664], [7.913, 1.757, 16.976], [5.786, 4.021, 10.736], [5.131, 8.196, 5.829], [2.812, 8.738, 14.38], [7.151, 5.95, 7.976], [3.136, 3.356, 6.985], [4.044, 5.986, 15.226], [9.757, 3.975, 6.074], [9.307, 6.497, 12.093], [4.71, 3.02, 6.957], [4.243, 1.907, 10.939], [2.063, 4.217, 9.195], [0.182, 9.459, 6.036], [2.316, 7.725, 5.738], [6.136, 0.165, 7.705], [9.752, 8.157, 5.699], [8.655, 4.036, 7.262], [6.038, 0.501, 6.146], [3.803, 8.55, 12.039], [9.465, 2.635, 5.268], [2.027, 4.316, 10.808], [4.958, 1.707, 6.019], [1.26, 6.576, 5.319], [10.224, 6.617, 5.884], [4.637, 8.153, 10.71], [8.069, 9.78, 16.086], [5.422, 2.561, 10.06], [6.734, 6.308, 15.185], [5.891, 5.716, 6.987], [1.317, 1.88, 8.287], [0.708, 3.971, 6.791], [6.515, 10.433, 9.277], [5.024, 5.274, 11.477], [0.189, 0.71, 8.446], [9.818, 6.382, 7.455], [9.749, 8.756, 11.052], [0.458, 9.828, 7.612], [9.933, 0.17, 5.32], [6.542, 1.385, 10.032], [9.016, 1.282, 6.036], [0.776, 5.269, 11.13], [6.062, 6.858, 5.813], [10.402, 0.476, 9.981], [9.345, 1.273, 7.657], [4.539, 5.926, 7.879], [3.483, 7.755, 9.65], [2.402, 7.455, 7.348], [1.162, 7.828, 12.56], [9.585, 5.311, 5.146], [2.382, 8.875, 12.813], [3.404, 5.035, 11.327], [4.741, 8.423, 7.4], [5.454, 6.751, 10.907], [9.126, 10.167, 10.624], [5.104, 2.772, 8.502], [10.025, 7.927, 12.397], [5.697, 9.625, 5.323], [1.774, 3.389, 7.856], [9.171, 3.92, 12.002], [5.662, 4.224, 6.388], [5.39, 5.346, 13.033], [3.788, 7.325, 8.155], [8.015, 9.858, 9.466], [4.655, 4.713, 22.262], [8.155, 9.965, 22.281], [6.405, 2.048, 21.166], [8.155, 0.933, 20.888], [2.483, 10.148, 18.446], [5.597, 0.295, 16.19], [6.406, 8.671, 22.65], [4.656, 3.46, 20.678], [8.159, 8.714, 20.695], [6.319, 7.534, 19.026], [3.381, 2.892, 13.909], [6.403, 5.86, 22.695], [6.402, 0.614, 22.702], [4.305, 5.142, 17.946], [8.837, 4.705, 17.731], [4.991, 8.932, 18.641], [4.679, 9.338, 15.025], [3.116, 6.482, 17.034], [6.309, 2.594, 18.994], [4.655, 0.932, 20.88], [1.245, 8.618, 18.619], [10.107, 6.203, 17.183], [4.654, 9.967, 22.278], [1.154, 0.934, 20.881], [1.155, 4.714, 22.268], [4.45, 3.262, 18.506], [4.657, 8.712, 20.694], [8.247, 2.993, 18.469], [8.153, 4.712, 22.266], [8.633, 0.572, 11.836], [2.905, 0.617, 22.698], [9.59, 6.352, 15.296], [6.625, 10.024, 18.577], [2.999, 7.462, 18.96], [2.906, 7.303, 21.175], [9.901, 3.421, 22.641], [1.466, 5.253, 16.949], [4.319, 0.518, 13.835], [4.906, 2.166, 15.078], [1.154, 1.192, 18.356], [9.908, 8.673, 22.651], [8.346, 9.006, 18.514], [10.176, 9.993, 18.457], [1.804, 2.915, 11.594], [8.156, 6.188, 20.882], [9.904, 2.051, 21.17], [6.269, 8.633, 14.24], [9.906, 7.304, 21.176], [2.907, 5.861, 22.696], [4.057, 2.44, 16.772], [9.941, 2.147, 19.047], [10.006, 7.38, 19.02], [0.972, 1.351, 16.452], [2.906, 3.421, 22.633], [1.15, 3.461, 20.684], [9.906, 0.616, 22.702], [2.905, 2.05, 21.164], [8.154, 3.461, 20.681], [1.272, 7.699, 16.869], [9.905, 5.861, 22.696], [1.156, 6.186, 20.882], [4.381, 8.293, 16.793], [1.155, 8.711, 20.694], [8.057, 7.858, 15.13], [1.155, 9.968, 22.277], [6.406, 7.303, 21.174], [6.404, 3.419, 22.635], [3.105, 1.548, 12.472], [2.777, 2.286, 19.067], [8.418, 7.57, 17.124], [4.656, 6.186, 20.877], [2.905, 8.673, 22.648], [6.957, 1.468, 14.596], [1.376, 3.363, 16.085], [6.632, 5.642, 17.641], [1.942, 10.397, 12.45], [5.811, 3.92, 15.128], [7.037, 10.105, 12.846], [9.314, 8.542, 13.695], [10.424, 1.851, 12.285], [2.348, 4.95, 13.943], [1.308, 9.961, 15.509], [9.893, 4.643, 14.083], [7.936, 2.793, 13.299]]}, "run_times": ["melt and quench of 2 cells with the learned potential PET-MAD, 64 runs (156 atoms): 2,082 to 5,046 s each on 4 vCPUs (AMD EPYC, Intel Xeon).", "r²SCAN relaxation, 124 runs (156 atoms): 103 to 966 s each on 16 vCPUs (AMD EPYC, Intel Xeon).", "HSE06 single point, 4 runs (156 atoms): 426 to 676 s each on 16 vCPUs (AMD EPYC, Intel Xeon)."]}